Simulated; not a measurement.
{"formula": "MnTl2SnPo4", "space_group": "I-42m", "property": "Bader charges", "method": {"name": "r²SCAN+rVV10, with Bader's analysis of the density", "program": "our DFT code", "known_error": "In our tests on over 100 crystals, our DFT code's and VASP's mean charges of an element differed by 0.01 e in the median, and by about 0.3 e at most, in perchlorates, where our DFT code's match a calculation with all the electrons."}, "notes": ["A Bader charge is not an oxidation state: in a salt it's usually smaller, and in an alloy it also counts how the atoms share the space.", "Our own script averages the atoms' charges, and gives any maximum of the density on a bond between two like atoms of a non-metal or metalloid to those atoms.", "The values leave out spin–orbit coupling.", "The remaining notes are on the crystal's structure and ground state.", "Nearly all the compounds of Po from which the hull is built are copies of like elements' compounds, so a missing competing phase is likelier than usual.", "The ground state's band edges weren't searched for again with spin–orbit coupling, so its gap with that may be too wide. The ground state's two gaps alone don't show whether spin–orbit coupling has inverted the bands.", "Without spin–orbit coupling, the gap in r²SCAN+rVV10 of a compound of Pb, Bi or Po can be far wider than the real one, as it is in PbTe and Bi₂Te₃.", "With spin–orbit coupling a gap in r²SCAN+rVV10 is usually too narrow, unless the bands are inverted, so it needn't be nearer the real one than the gap without.", "r²SCAN+rVV10 can choose the wrong magnetic order, or give one to a crystal that really has none."], "values": {"mean_charges_e": {"Mn": 0.85, "Tl": 0.41, "Sn": 0.53, "Po": -0.55}, "mean_basin_volumes_Å3": {"Mn": 17.6, "Tl": 30.1, "Sn": 26.0, "Po": 41.6}}, "structure": {"cell": {"a": 8.683, "c": 7.166}, "sites": [["Mn", "2a", 0, 0, 0], ["Tl", "4c", 0, 0.5, 0], ["Sn", "2b", 0, 0, 0.5], ["Po", "8i", 0.1826, 0.1826, 0.2472]], "relaxed_in": "r²SCAN+rVV10", "starting_structure": "a calculated one, made by putting other elements into a structure from the Materials Project or the Crystallography Open Database, with its cell estimated from like compounds, by learned potentials and a fit to DFT's volumes"}, "ground_state": {"method": "r²SCAN+rVV10", "program": "our DFT code", "energy_above_hull_meV_per_atom": 0, "magnetic_order": "antiferromagnetic"}, "run_times": {"this_property": ["Our DFT code, r²SCAN+rVV10 single point with Bader charges (16 atoms, 72 k-points, spin-polarised): 28 s on 16 vCPUs (AMD EPYC)."]}}